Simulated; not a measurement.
{"formula": "Ca5As4P4", "space_group": "C2/m", "property": "surface energy and band edges", "of": {"face": "(0 1 0)", "termination": "Ca, with CaAs2 at 0.15 Å beneath it as cut"}, "method": {"name": "r²SCAN on a slab, with HSE06 for the band edges that are marked so", "program": "dft", "known_error": "In our tests on ten faces, ionisation energies were on average 0.4 eV off in HSE06 and 0.8 in r²SCAN, and up to 1.1 and 1.7 too low (MgO), and seven faces' affinities 0.3 and 0.4 eV off on average, and up to 0.9 and 1.2; the surface energy is untested."}, "notes": ["The cut breaks 15.7 Ca–As (3.02 to 3.09 Å) bonds per nm², for the two new faces together.", "The slab is bare and stoichiometric. A learned potential (PET-OMat) chose its cut and starting positions, from which r²SCAN relaxed it, with its middle held. A reconstruction may have been missed.", "The remaining notes are on the crystal's structure and ground state.", "The gap in r²SCAN is typically 20 to 30% too narrow, by our tests."], "structure": {"cell": {"a": 7.038, "b": 12.196, "c": 7.623, "beta": 108.37}, "sites": [["Ca", "2a", 0, 0, 0], ["Ca", "4g", 0, 0.3297, 0], ["Ca", "4h", 0, 0.1619, 0.5], ["As", "8j", 0.2349, 0.3439, 0.7406], ["P", "4i", 0.279, 0, 0.7402], ["P", "4i", 0.454, 0, 0.3394]], "relaxed_in": "r²SCAN", "starting_structure": "a calculated one, made by putting other elements into a structure from the Materials Project or the Crystallography Open Database and relaxing it with the learned potential PET-OMat", "slab": {"atoms": 39, "thickness_A": 18.3, "surface_cell": {"a": 7.04, "b": 7.62, "gamma": 108.4}}}, "values": {"surface_energy_J_per_m2": 0.64, "ionisation_energy_eV": 3.8, "electron_affinity_eV": 2.53, "ionisation_energy_hse06_eV": 4.06, "electron_affinity_hse06_eV": 2.38, "gap_at_face_eV": 1.27, "tensile_surface_stress_averaged_over_directions_N_per_m": 0.3, "outer_atoms_move_out_from_slab_middle_A": {"Ca": -0.2}}, "ground_state": {"method": "r²SCAN", "program": "dft", "energy_above_hull_meV_per_atom": 0, "magnetic_order": "none"}, "run_times": {"this_property": ["The learned potential PET-OMat, first guess at the structure, which DFT may not use (13 atoms): 7 s on 4 vCPUs (AMD EPYC).", "The learned potential PET-OMat, screening and relaxations of candidate slabs, 3 runs (at most 128 atoms): from 50 s (1 face) to 7.8 min (15 faces) on 16 vCPUs (AMD EPYC), summing to 9.5 min.", "r²SCAN relaxation in a fixed cell, 9 runs (cell with vacuum): from 24 s (26 atoms, 9 k-points, 4 steps) to 2.1 min (78 atoms, 6 k-points, 6 steps) on 16 vCPUs (Intel Xeon), summing to 9.8 min.", "r²SCAN single point, 4 runs: from 12 s (13 atoms, 36 k-points) to 36 s (26 atoms, 4 k-points, cell with vacuum) on 4 vCPUs (Intel Xeon), summing to 1.9 min.", "r²SCAN single point, 12 runs: from 12 s (39 atoms, 9 k-points, cell with vacuum) to 1.7 min (39 atoms, 64 k-points, cell with vacuum) on 16 vCPUs (Intel Xeon), summing to 9.9 min.", "r²SCAN single point with band energies, 3 runs (cell with vacuum): from 35 s (39 atoms, 9 k-points, bands at 20 k-points) to 3.2 min (78 atoms, 9 k-points, bands at 14 k-points) on 16 vCPUs (Intel Xeon), summing to 6.6 min.", "r²SCAN single point with band energies, 2 runs (13 atoms, bands at 1 k-point): 8 s (3×3×3 k-mesh) and 14 s (4×4×4 k-mesh) on 4 vCPUs (Intel Xeon).", "HSE06 single point with band energies (13 atoms, 4×4×4 k-mesh, bands at 3 k-points): 53 s on 16 vCPUs (AMD EPYC).", "HSE06 single point, 4 runs (cell with vacuum): from 29 s (26 atoms, 4 k-points) to 5.2 min (52 atoms, 6 k-points) on 16 vCPUs (Intel Xeon), summing to 12 min.", "Together these used 13 vCPU-hours.", "These runs were for 4 cuts of its faces together."]}}